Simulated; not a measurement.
{"title": "On β-ZrF₄(100), one Zr atom takes 1 Cl in exchange for the surface's halide", "sort": "ligand exchange", "process": "A model of a step in thermal atomic layer etching. Materials and reagents are varied systematically, so this pair needn't be a known or workable etch.", "surface": "β-ZrF₄(100). The reacting atom is one of the top Zr atoms, chosen for its low coordination. It starts with 6 F as neighbours, of which 1 F is terminal.", "notation": "Each energy is that of its equation's right side less the left, so it's negative where energy is released. What isn't in square brackets is a gas.", "series": [{"series": "On fluorides and fluorinated surfaces, a metal atom takes 1 Cl in exchange for the surface's halide", "what_changes": "the surface", "here": "β-ZrF₄(100)"}, {"series": "On surfaces of ZrF₄, a metal atom takes 1 Cl in exchange for the surface's halide", "what_changes": "the face or the site", "here": "β-ZrF₄(100)"}, {"series": "On β-ZrF₄(100), one Zr atom takes 1 of an anionic ligand in exchange for the surface's halide", "what_changes": "the ligand", "here": "Cl"}, {"series": "On β-ZrF₄(100), one Zr atom takes one Cl after another", "what_changes": "their number", "here": 1}], "method": {"slab": "The slab was cut from the crystal, at r²SCAN+rVV10's lattice, as a stoichiometric and nonpolar one whose ending the learned potential PET-MAD chose. Both its sides were relaxed in r²SCAN+rVV10 before its lowest atoms were held. For this record DFT relaxed all but the 54 held atoms of the slab's 160 (Zr₃₂F₁₂₈), in a periodic cell of 12.59 by 12.59 Å at 75° (1.54 nm²) that is 32.5 Å high.", "dft": "Plane-wave PAW DFT in our DFT code, with a cutoff of 570 eV (around which the plane waves fade out), the Γ point alone, Gaussian smearing of 0.02 eV and a dipole correction. Each gas is one molecule in a box, at the same cutoff. Structures were converged on r²SCAN+rVV10's own forces, to 0.03 eV/Å unless a doubt says otherwise, by our optimiser, in which a learned potential only chooses the next point. Each energy is then a single point with a search for lower electronic states, magnetic ones included. The values in HSE06-D3(BJ), rev-vdW-DF2, RPBE and ωB97M-V are such single points on r²SCAN+rVV10's structures, and not those methods' own minima or saddles. RPBE has no dispersion term, so can put a state that dispersion binds, as it does a large adsorbed molecule, far too high.", "search": "Each changed surface was searched with the potential PET-MAD-S 1.6, learned from r²SCAN without spin, with D3(BJ) added, in 144 to 480 relaxations from random starts, short hot dynamics, ligands placed anew and hops of anions. Only forms in which every ligand is whole and bonded to the reacting atom, and no other metal atom has moved by over 1.6 Å, were counted. Those counts include a deeper search, from new starts and with more moves of anions, for the surface without its Zr atom and 4 F. The vacancy was also searched without the limit on moves, which gained 0.1 eV at most. Molecules' shapes and spins were searched with the learned potential OrbMol-v2. DFT relaxed the lowest one or few of each, and its own lowest is given. A lower form may exist.", "crystal": "The bulk crystal is ZrF₄ in the space group C2/c, relaxed in r²SCAN+rVV10, with a 3×3×4 mesh of k-points."}, "known_errors": ["This sort missed our check against the temperatures at which chlorosilanes and TiCl₄ begin to etch fluoride powders, which tests only an order. Over 17 cases, the energy of an atom's whole removal from one flat face in r²SCAN+rVV10 put 28 of 38 like pairs (74%) in the measured order, where the mark was 75% and chance gives 50%. Those cases rest on seven slabs, and no other ligand or sort of surface was tested.", "A search with twice the effort and another seed led DFT to a form of one of the changed surfaces over 0.1 eV lower in 11 of 46 repeated cases (by up to 1.33 eV). Those repeats were made without any deeper search. On halides, slabs with 1.5 to 2.1 times the atoms changed 12 cases' energies by 0.076 eV on average (2.1% of their mean size), and by at most 0.22. VASP, on the same structures and where it found the same total moments, changed 26 cases' energies by 0.035 eV on average (1.3% of their mean size), and by at most 0.18. A finer k-mesh changed 24 cases' energies by 0.007 eV on average (0.2% of their mean size), and by at most 0.08.", "With two or more ligands on the atom, one search alone can miss a far lower form. ", "Molecules and crystals passed our check of the changes between like cases, against measured or tabulated enthalpies, which include the vibrations that these energies lack. r²SCAN+rVV10's mean errors, with their shares of the enthalpies' mean size, were 0.17 eV (5%) for 19 sublimations of halides, 0.10 eV (9%) for 13 gaseous dimers and adducts, 0.31 eV (33%) for 9 gas reactions that each exchange two to four F for Cl (half of it from InF₃ alone) and 0.33 eV (35%) for 4 reactions that form gaseous acetylacetonates. In the first two groups its values mostly lie above the enthalpies. On r²SCAN+rVV10's structures the four shares were 4, 8, 50 and 52% in HSE06-D3(BJ); 11, 10, 39 and 46% in rev-vdW-DF2; 43, 42, 41 and 53% in RPBE; 4, 5, 35 and 24% in ωB97M-V.", "Energies are electronic ones, extrapolated to no smearing, with no zero-point, thermal or entropy terms and no spin–orbit coupling. They hold for this slab and coverage, and the slab's size wasn't varied for this case.", "These are differences between minima. No barrier was calculated, nor any decomposition of the ligands, and each gas is the one written molecule, though some would condense or form larger ones."], "values": [{"quantity": "energy to take up the last ligand from its acid", "definition": "[the starting surface] + HCl → [the surface with 1 Cl on its Zr atom and 1 F fewer] + HF", "eV": {"r²SCAN+rVV10": 0.26, "HSE06-D3(BJ)": 0.18, "rev-vdW-DF2": 0.27, "RPBE": 0.38, "ωB97M-V": 0.27}, "agreement": "The 4 methods with dispersion agree on the sign, and span 0.09 eV, or 35% of r²SCAN+rVV10's value. RPBE, without dispersion, has the same sign as r²SCAN+rVV10."}, {"quantity": "energy for the atom to leave with its ligands", "definition": "[the surface with 1 Cl on its Zr atom and 1 F fewer] → [the surface without its Zr atom and 4 F] + ZrF₃Cl", "eV": {"r²SCAN+rVV10": 3.39, "HSE06-D3(BJ)": 3.07, "rev-vdW-DF2": 2.52, "RPBE": 0.5, "ωB97M-V": 3.43}, "agreement": "The 4 methods with dispersion agree on the sign, and span 0.91 eV, or 27% of r²SCAN+rVV10's value. RPBE, without dispersion, has the same sign as r²SCAN+rVV10."}, {"quantity": "energy for the atom to leave as its plain halide", "definition": "[the starting surface] → [the surface without its Zr atom and 4 F] + ZrF₄", "eV": {"r²SCAN+rVV10": 3.45, "HSE06-D3(BJ)": 3.1, "rev-vdW-DF2": 2.56, "RPBE": 0.65, "ωB97M-V": 3.49}, "agreement": "The 4 methods with dispersion agree on the sign, and span 0.93 eV, or 27% of r²SCAN+rVV10's value. RPBE, without dispersion, has the same sign as r²SCAN+rVV10."}, {"quantity": "energy of the whole removal from this site", "definition": "[the starting surface] + HCl → [the surface without its Zr atom and 4 F] + ZrF₃Cl + HF", "eV": {"r²SCAN+rVV10": 3.64, "HSE06-D3(BJ)": 3.24, "rev-vdW-DF2": 2.79, "RPBE": 0.88, "ωB97M-V": 3.71}, "agreement": "The 4 methods with dispersion agree on the sign, and span 0.92 eV, or 25% of r²SCAN+rVV10's value. RPBE, without dispersion, has the same sign as r²SCAN+rVV10."}, {"quantity": "energy of the whole removal from the bulk crystal", "definition": "[one Zr atom's share of the bulk crystal] + HCl → ZrF₃Cl + HF", "eV": {"r²SCAN+rVV10": 2.79, "HSE06-D3(BJ)": 2.43, "rev-vdW-DF2": 2.12, "RPBE": 0.61, "ωB97M-V": 2.84}, "agreement": "The 4 methods with dispersion agree on the sign, and span 0.72 eV, or 26% of r²SCAN+rVV10's value. RPBE, without dispersion, has the same sign as r²SCAN+rVV10."}, {"quantity": "energy to take up the last ligand from another reagent", "definition": "[the starting surface] + SiCl₄ → [the surface with 1 Cl on its Zr atom and 1 F fewer] + SiFCl₃", "eV": {"r²SCAN+rVV10": -0.29, "HSE06-D3(BJ)": -0.26, "rev-vdW-DF2": -0.21, "RPBE": -0.08, "ωB97M-V": -0.25}, "agreement": "The 4 methods with dispersion agree on the sign, and span 0.08 eV, or 28% of r²SCAN+rVV10's value. RPBE, without dispersion, has the same sign as r²SCAN+rVV10."}, {"quantity": "energy of the whole removal from this site by that reagent", "definition": "[the starting surface] + SiCl₄ → [the surface without its Zr atom and 4 F] + ZrF₃Cl + SiFCl₃", "eV": {"r²SCAN+rVV10": 3.1, "HSE06-D3(BJ)": 2.81, "rev-vdW-DF2": 2.31, "RPBE": 0.42, "ωB97M-V": 3.18}, "agreement": "The 4 methods with dispersion agree on the sign, and span 0.87 eV, or 28% of r²SCAN+rVV10's value. RPBE, without dispersion, has the same sign as r²SCAN+rVV10."}], "states": {"about": "All of these are r²SCAN+rVV10's, unless a key names another method. An atom's number is its place in the cell, and a bonded neighbour is any atom within about 1.3 times the sum of the covalent radii. A slab's gap and edges are those of the whole thin slab at its k-points, surface states and underside included, so they aren't the material's own. Where a molecule has no bound empty level, its LUMO is a state of its box. The dipole is the whole cell's, and is positive where its positive end is on top. Numbers differ from state to state. Positions are those of the reacting atom, its ligands and their bonded neighbours, or of the atoms around a vacancy, with the vacuum along +z.", "each": [{"state": "the starting surface", "formula": "Zr₃₂F₁₂₈", "bonded_neighbours_Å": {"Zr25": "F143 1.87, F133 2.02, F110 2.03, F119 2.04, F124 2.05, F116 2.12"}, "bonds_that_tie_it_to_the_surface_Å": {"Zr25": [2.02, 2.03, 2.04, 2.05, 2.12]}, "bader_charges_e": {"Zr25": 2.88}, "gap_eV": {"r²SCAN+rVV10": 5.56, "HSE06-D3(BJ)": 7.06}, "band_edges_from_the_vacuum_eV": {"r²SCAN+rVV10": {"highest_filled": -10.82, "lowest_empty": -5.26}, "HSE06-D3(BJ)": {"highest_filled": -11.98, "lowest_empty": -4.92}}, "dipole_e_Å": 0.01, "positions_Å": "Zr25 15.18 11.83 17.91; F110 17.09 11.22 18.23; F116 15.98 12.85 16.23; F119 13.26 11.81 17.20; F124 15.23 10.32 16.52; F133 14.82 13.74 18.44; F143 14.66 11.03 19.52"}, {"state": "the surface with 1 Cl on its Zr atom and 1 F fewer", "formula": "Zr₃₂ClF₁₂₇", "other_starts_relaxed_by_dft_lie_higher_by_eV": [0.2, 0.25, 0.29], "bonded_neighbours_Å": {"Zr25": "F133 2.01, F110 2.03, F119 2.04, F124 2.05, F116 2.12, Cl160 2.32"}, "bonds_that_tie_it_to_the_surface_Å": {"Zr25": [2.01, 2.03, 2.04, 2.05, 2.12]}, "ligands'_bonds_to_metal_atoms_Å": ["Cl: Cl160–Zr25 2.32"], "rise_from_its_starting_place_Å": 0.0, "bader_charges_e": {"Zr25": 2.79, "Cl160": -0.56}, "gap_eV": {"r²SCAN+rVV10": 4.12, "HSE06-D3(BJ)": 5.16}, "band_edges_from_the_vacuum_eV": {"r²SCAN+rVV10": {"highest_filled": -9.34, "lowest_empty": -5.22}, "HSE06-D3(BJ)": {"highest_filled": -10.03, "lowest_empty": -4.87}}, "dipole_e_Å": 0.05, "positions_Å": "Zr25 15.17 11.82 17.91; F110 17.09 11.23 18.21; F116 15.97 12.85 16.24; F119 13.27 11.83 17.18; F124 15.23 10.33 16.50; F133 14.83 13.73 18.45; Cl160 14.51 10.73 19.85"}, {"state": "HCl", "formula": "HCl", "bonded_neighbours_Å": {"H1": "Cl2 1.28"}, "bader_charges_e": {"H1": 0.29, "Cl2": -0.29}}, {"state": "HF", "formula": "HF", "bonded_neighbours_Å": {"H1": "F2 0.92"}, "bader_charges_e": {"H1": 0.72, "F2": -0.72}}, {"state": "the surface without its Zr atom and 4 F", "formula": "Zr₃₁F₁₂₄", "other_starts_relaxed_by_dft_lie_higher_by_eV": [0.0, 0.06, 0.11, 0.2], "bonded_neighbours_Å": {"F121": "Zr27 1.91", "F129": "Zr24 1.89", "F109": "Zr21 1.89", "Zr24": "F139 1.89, F129 1.89, F114 2.02, F115 2.12, F140 2.15, F120 2.17", "Zr21": "F109 1.89, F137 1.89, F138 2.05, F110 2.08, F112 2.13, F124 2.15", "Zr23": "F144 1.86, F111 2.04, F113 2.07, F116 2.07, F132 2.08, F123 2.09", "Zr26": "F89 2.03, F69 2.04, F120 2.05, F91 2.05, F67 2.09, F131 2.10, F128 2.11", "F116": "Zr23 2.07, Zr7 2.21"}, "gap_eV": {"r²SCAN+rVV10": 5.34, "HSE06-D3(BJ)": 6.87}, "dipole_e_Å": -0.05, "positions_Å": "Zr21 18.72 9.60 18.00; Zr23 11.12 11.19 16.97; Zr24 13.94 15.61 17.89; Zr26 16.74 14.57 15.05; F109 17.22 10.01 19.06; F116 12.07 10.85 15.17; F121 15.20 10.43 16.27; F129 13.27 13.93 18.42"}, {"state": "ZrF₃Cl", "formula": "ZrClF₃", "bonded_neighbours_Å": {"Zr1": "F3 1.89, F2 1.89, F4 1.89, Cl5 2.35"}, "bader_charges_e": {"Zr1": 2.67, "F2": -0.68, "F3": -0.68, "F4": -0.68, "Cl5": -0.63}, "homo_lumo_gap_eV": {"r²SCAN+rVV10": 6.4, "HSE06-D3(BJ)": 7.4}, "positions_Å": "Zr1 8.05 7.89 7.86; F2 6.48 6.85 8.05; F3 9.53 6.72 7.70; F4 7.91 8.92 6.28; Cl5 8.32 9.29 9.72"}, {"state": "ZrF₄", "formula": "ZrF₄", "bonded_neighbours_Å": {"Zr1": "F5 1.90, F3 1.90, F2 1.90, F4 1.90"}, "bader_charges_e": {"Zr1": 2.75, "F5": -0.69}}, {"state": "SiCl₄", "formula": "SiCl₄", "bonded_neighbours_Å": {"Si1": "Cl3 2.02, Cl2 2.02, Cl5 2.02, Cl4 2.02"}, "bader_charges_e": {"Si1": 3.03, "Cl5": -0.76}}, {"state": "SiFCl₃", "formula": "SiCl₃F", "bonded_neighbours_Å": {"Si1": "F2 1.57, Cl3 2.01, Cl4 2.01, Cl5 2.01"}, "bader_charges_e": {"Si1": 3.14, "F2": -0.86, "Cl5": -0.76}}]}, "run_times": ["r²SCAN+rVV10 relaxation in our DFT code, with the learned potential PET-MAD choosing the steps, 15 runs (155 to 160 atoms): 52 to 121 s each on 16 vCPUs (AMD EPYC).", "r²SCAN+rVV10 single point in our DFT code, with a search for lower electronic states, 15 runs (155 to 160 atoms): 105 to 149 s each on 16 vCPUs (AMD EPYC).", "search for low forms with the learned potential PET-MAD and D3(BJ), 3 runs (155 to 160 atoms): 1,865 to 3,396 s each on 16 vCPUs (Intel Xeon).", "search for low forms with the learned potential PET-MAD and D3(BJ), 3 runs (155 to 160 atoms): 2,904 to 3,748 s each on 32 vCPUs (AMD EPYC).", "rev-vdW-DF2 single point in our DFT code, with a search for lower electronic states, 4 runs (155 to 160 atoms): 51 to 62 s each on 16 vCPUs (AMD EPYC).", "RPBE single point in our DFT code, with a search for lower electronic states, 4 runs (155 to 160 atoms): 42 to 49 s each on 16 vCPUs (AMD EPYC).", "HSE06-D3(BJ) single point in our DFT code, with a search for lower electronic states, 3 runs (155 to 160 atoms): 21 to 23 s each on one H200.", "ωB97M-V single point in our DFT code, with a search for lower electronic states, 2 runs (160 atoms): 59 to 68 s each on one H200.", "search for a molecule's low forms with the learned potential OrbMol-v2, 6 runs (2 to 5 atoms): 9 to 18 s each on 8 vCPUs (AMD EPYC, Intel Xeon).", "r²SCAN+rVV10 relaxation of a molecule in our DFT code, with the learned potential OrbMol-v2 choosing the steps, 6 runs (2 to 5 atoms): 12 to 17 s each on 16 vCPUs (AMD EPYC).", "r²SCAN+rVV10 single point of a molecule in our DFT code, with a search for lower electronic states, 6 runs (2 to 5 atoms): 31 to 48 s each on 8 vCPUs (AMD EPYC).", "rev-vdW-DF2 single point of a molecule in our DFT code, with a search for lower electronic states, 6 runs (2 to 5 atoms): 18 to 26 s each on 8 vCPUs (AMD EPYC).", "RPBE single point of a molecule in our DFT code, with a search for lower electronic states, 6 runs (2 to 5 atoms): 9 to 12 s each on 8 vCPUs (AMD EPYC).", "HSE06-D3(BJ) single point of a molecule in our DFT code, with a search for lower electronic states, 4 runs (2 to 5 atoms): 17 to 28 s each on 8 vCPUs (AMD EPYC).", "ωB97M-V single point of a molecule in our DFT code, with a search for lower electronic states, 4 runs (2 to 5 atoms): 60 to 99 s each on 8 vCPUs (AMD EPYC).", "HSE06-D3(BJ) single point in our DFT code, with a search for lower electronic states (155 atoms): 22 s on one H100.", "ωB97M-V single point in our DFT code, with a search for lower electronic states, 2 runs (155 atoms): 62 to 63 s each on one H100.", "HSE06-D3(BJ) single point of a molecule in our DFT code, with a search for lower electronic states, 2 runs (5 atoms): 11 to 12 s each on one H200.", "ωB97M-V single point of a molecule in our DFT code, with a search for lower electronic states, 2 runs (5 atoms): 14 s each on one H200.", "r²SCAN+rVV10 single point of the bulk crystal in our DFT code, with a search for lower electronic states (30 atoms): 18 s on 16 vCPUs (AMD EPYC).", "rev-vdW-DF2 single point of the bulk crystal in our DFT code, with a search for lower electronic states (30 atoms): 11 s on 16 vCPUs (AMD EPYC).", "RPBE single point of the bulk crystal in our DFT code, with a search for lower electronic states (30 atoms): 10 s on 16 vCPUs (AMD EPYC).", "HSE06-D3(BJ) single point of the bulk crystal in our DFT code, with a search for lower electronic states (30 atoms): 23 s on one H200.", "ωB97M-V single point of the bulk crystal in our DFT code, with a search for lower electronic states (30 atoms): 36 s on one H200."]}